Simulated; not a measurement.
{"formula": "Y2CoGa", "space_group": "Amm2", "property": "relaxed structure and formation energy", "method": {"name": "r²SCAN", "program": "dft", "known_error": "On magnetic metals in our tests, it missed measured formation enthalpies by 0.08 eV per atom and volumes by 2% on average. Its competing phases and elements may have used any of our builds. Put on one zero, their energies agreed within 0.13 meV per atom in nine of ten, but about one magnetic run in fifty ended in another state."}, "notes": ["The hull is built from a list of measured and predicted phases of these elements, in the same method. Most of those were relaxed by a learned potential and then loosely by DFT, which in a few left the potential's cell as it was.", "In our tests the cohesive energies of 22 transition metals missed by 0.4 eV per atom on average, and a compound carries its elements' errors in proportion.", "The states at the Fermi level are averaged over about 0.1 eV.", "A label such as Y1 counts that element's sites, in the structure's order.", "The formation energy is relative to hcp Y (ferromagnetic in r²SCAN, unlike the real metal; the moments lower that metal by about 40 meV per Y atom), ferromagnetic fcc Co (lower in r²SCAN than its usual form) and α-Ga.", "r²SCAN puts the magnetic metals Cr, Fe and Co too low in energy beside many of their compounds, so one that has been made can seem unstable, most of all where that element is among its competing phases. In our tests, the formation energies of CoSb, Co₂P, Zr₂Co, HfCo₂, FeGe, FeSi and Cr₃Si lay about 0.1 to 0.2 eV per atom above measured ones, but those of Pt's alloys with Cr or Fe (CrPt₃, FePt, FePt₃ and Fe₃Pt) lay about as far below.", "r²SCAN can give a metal moments that are too large, or that the real one lacks, and can choose the wrong order."], "caution": "Some of these results are doubtful; see the notes after them.", "values": {"formation_energy_eV_per_atom": -0.352, "energy_above_hull_meV_per_atom": 106, "cohesive_energy_eV_per_atom": 4.3, "band_gap_eV": 0.0, "states_at_fermi_level_per_eV_per_atom": 0.95, "unenhanced_sommerfeld_coefficient_mJ_per_K2_per_mol_of_atoms": 2.25, "density_g_per_cm3": 5.71, "volume_Å3_per_atom": 22.28, "magnetic_order": "ferromagnetic", "kind_of_order_is_decided_in_this_method": false, "net_moment_μB_per_formula_unit": 0.75, "dimensions_of_bonding": 3, "is_polar": true, "nearest_neighbours_Å": {"Co–Ga": 2.57, "Y–Co": 2.94, "Y–Ga": 2.97}, "neighbours": {"Y1": "3 Co (2 at 2.94 and 1 at 3.22 Å), 4 Ga at 2.99 Å and 8 Y (4 at 3.70 and 4 at 3.79 Å)", "Y2": "3 Ga (2 at 2.97 and 1 at 3.17 Å), 4 Co at 3.00 Å and 8 Y (4 at 3.70 and 4 at 3.79 Å)", "Co": "2 Ga at 2.57 Å (114° apart) and 7 Y (2 at 2.94, 4 at 3.00 and 1 at 3.22 Å)", "Ga": "2 Co at 2.57 Å (114° apart) and 7 Y (2 at 2.97, 4 at 2.99 and 1 at 3.17 Å)"}, "shortest_distances_of_other_pairs_Å": {"Co–Co": 3.79, "Ga–Ga": 3.79}, "lowest_mixture_of_other_formulas": [{"formula": "Y3Ga2", "space_group": "I4/mcm", "share_of_atoms": 0.625, "formation_energy_eV_per_atom": -0.653, "structure_is_from": "the Materials Project"}, {"formula": "Y3Co8", "space_group": "Im-3m", "share_of_atoms": 0.275, "formation_energy_eV_per_atom": -0.14, "structure_is_by_analogy": true}, {"formula": "YCo", "space_group": "R-3m", "share_of_atoms": 0.1, "formation_energy_eV_per_atom": -0.116, "structure_is_from": "the Materials Project"}], "energy_above_that_mixture_meV_per_atom": 106}, "structure": {"cell": {"a": 4.307, "b": 3.792, "c": 10.916}, "sites": [["Y", "2a", 0, 0, 0], ["Y", "2b", 0.5, 0, 0.2859], ["Co", "2a", 0, 0, 0.7054], ["Ga", "2b", 0.5, 0, 0.5762]], "relaxed_in": "r²SCAN", "before_relaxation": {"source": "a calculated one from the Open Quantum Materials Database", "space_group": "Amm2", "cell": {"a": 3.924, "b": 4.179, "c": 10.68}, "sites": [["Y", "2a", 0, 0, 0], ["Y", "2b", 0.5, 0, 0.2867], ["Co", "2a", 0, 0, 0.7258], ["Ga", "2b", 0.5, 0, 0.5848]]}}, "notes_on_the_results": {"notes": ["DFT reaches this structure both by itself and after a learned potential has taken the relaxation's first steps. No distortion of lower symmetry was looked for, except any that an order of spins or orbitals brings, so the crystal may be unstable against one.", "Another structure of this formula, one from Alexandria in space group P2_1/m, lies 8 meV per atom above the crystal.", "The magnetic order is undecided, since the lowest states are too close to rank with confidence."]}, "run_times": {"relaxation_and_ground_state": ["The learned potential PET-OMat, first guess at the structure, which DFT may not use (4 atoms): 9 s on 4 vCPUs (AMD EPYC).", "r²SCAN single point, 16 runs: from 10 s (4 atoms, 480 k-points, light settings) to 54 s (8 atoms, 240 k-points, spin-polarised, light settings) on 4 vCPUs (Intel Xeon), summing to 7.8 min.", "r²SCAN single point, 6 runs (spin-polarised): from 21 s (8 atoms, 240 k-points, light settings) to 82 s (16 atoms, 640 k-points) on 16 vCPUs, summing to 4.6 min.", "r²SCAN relaxation, 4 runs (spin-polarised): from 17 s (4 atoms, 480 k-points, 6 steps) to 1.8 min (4 atoms, 2,560 k-points, 6 steps) on 16 vCPUs, summing to 3.6 min.", "r²SCAN relaxation, 2 runs (4 atoms, spin-polarised): 18 s (200 k-points, 2 steps) and 29 s (160 k-points, 7 steps) on 4 vCPUs (Intel Xeon).", "r²SCAN single point with band energies (4 atoms, 2,560 k-points, bands at 401 k-points, spin-polarised): 47 s on 16 vCPUs (AMD EPYC).", "Together these used 3.0 vCPU-hours."]}}